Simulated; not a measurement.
{"formula": "Ti4Pt2In5", "space_group": "P2/m", "property": "a calculation that gave no result", "of": {"calculation": "magnetocrystalline anisotropy", "settings": {"functional": "r2SCAN", "self-consistent": false}}, "method": {"name": "magnetocrystalline anisotropy, for the crystal as relaxed in r²SCAN", "program": "dft"}, "notes": ["The remaining notes are on the crystal's structure and ground state.", "r²SCAN can give a metal moments that are too large, or that the real one lacks, and can choose the wrong order."], "structure": {"cell": {"a": 7.429, "b": 3.06, "c": 9.273, "beta": 94.44}, "sites": [["Ti", "2m", 0.2818, 0, 0.5675], ["Ti", "2m", 0.3055, 0, 0.139], ["Pt", "2n", 0.4202, 0.5, 0.362], ["In", "1b", 0, 0.5, 0], ["In", "2n", 0.0352, 0.5, 0.3307], ["In", "2n", 0.3452, 0.5, 0.8613]], "relaxed_in": "r²SCAN", "starting_structure": "a calculated one from the Alexandria database"}, "ground_state": {"method": "r²SCAN", "program": "dft", "energy_above_hull_meV_per_atom": 33, "magnetic_order": "antiferromagnetic"}, "notes_on_the_results": {"notes": ["The anisotropy is not settled, since the spins' response to spin–orbit coupling could not be solved."]}, "run_times": {"this_calculation": ["r²SCAN single point with force-theorem magnetic anisotropy, stopped by an error (11 atoms, 180 k-points, spin-polarised): 1.9 min on 16 vCPUs (AMD EPYC)."]}}